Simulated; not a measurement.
{"formula": "MgAs2", "space_group": "I4_122", "property": "point defect", "of": {"defect": "N on As's site"}, "method": {"name": "r²SCAN supercell at one k-point, searched from several starting structures in PBEsol, corrected for its size, and set against HSE06's band edges", "program": "VASP 6.6.1, with our DFT code for the band edges and the permittivity, and pydefect 0.10.1 for the correction"}, "notes": ["Charges from +2 to −2 were calculated, in a supercell of 48 atoms whose images lie 11.2 Å apart. There, at one mean-value k-point, away from Γ, VASP relaxed 18 defect structures with PBEsol, and then, with r²SCAN, the best at each charge that the defect held. A relaxation stops, often at its first step in the second functional, once it is predicted to gain under 4 meV more in the first or 8 meV in the second, and that gain is counted. One that runs out of steps may have up to 50 meV left. The size correction (after Kumagai and Oba) uses a static permittivity of 12.4 to 14.0 by axis.", "N₂ is taken as no richer than at 1000 K and 1 bar, and all else is at 0 K.", "An electron that might trap itself beside it wasn't sought. Only the nearest neighbours are listed, so longer bonds may be left out.", "The remaining notes are on the crystal's structure and ground state.", "The gap in r²SCAN is typically 20 to 30% too narrow, by our tests."], "caution": "Some of these results are doubtful; see the notes after them.", "structure": {"cell": {"a": 7.945, "c": 4.602}, "sites": [["Mg", "4a", 0, 0, 0], ["As", "8f", 0.4432, 0.25, 0.125]], "relaxed_in": "r²SCAN", "starting_structure": "a calculated one from the Alexandria database"}, "values": {"host_band_gap_eV": 1.49, "stable_charges": [0], "transition_levels": [], "formation_energy_with_fermi_level_at_valence_band_top_eV": {"0": 2.21, "-1": 4.18, "-2": 5.47}, "formation_energy_with_fermi_level_in_mid_gap_eV": 2.21, "growth_for_these_energies": {"favours_the_defect": "most", "chemical_potentials_from_elements_at_0_K_eV": {"N": -1.03, "As": -0.06}, "in_equilibrium_with": ["the phases into which the crystal would decompose, in its place", "N₂ gas at 1000 K and 1 bar", "solid Mg₃As₂ from the Materials Project", "solid MgAs₄ from the Materials Project"]}}, "ground_state": {"method": "r²SCAN", "program": "our DFT code", "energy_above_hull_meV_per_atom": 46, "magnetic_order": "none"}, "notes_on_the_results": {"notes": ["Aligned by the mean electrostatic potential, HSE06's valence-band top lies 0.24 eV below r²SCAN's, and its conduction-band bottom 0.08 eV above r²SCAN's, whose gap is 1.17 eV with the supercell's settings. Unless it is said below, a deep level stays put while those edges move, so its depth changes by that edge's shift.", "The defect is neutral at every Fermi level, with no level in the gap. No negative state was found to be stable in the gap (though the crossing (0/−2) lies only 0.14 eV inside the conduction band).", "At a charge of 0, it has 2 As at 1.96 Å and 2 Mg at 2.21 Å, where As had 2 As at 2.46 Å and 2 Mg at 2.67 Å, and lies 0.4 Å off the site.", "At a charge of −2 it or the atoms near it can rearrange, but the best such structure that was found misses being stable by 0.28 eV where it comes nearest: it has 1 As at 1.93 Å and 3 Mg at 2.03 to 2.11 Å, where As had 2 As at 2.46 Å and 2 Mg at 2.67 Å (of which 1 As is now 3.73 Å away), and lies 1.1 Å off the site, and one Mg atom has moved 1.3 Å towards the defect's site.", "These energies put the crystal 46 meV per atom above its competing phases of other formulas, so it is taken as level with them, which narrows the chemical potentials' range or fixes them.", "With the Fermi level at the valence-band top, the formation energy is 3.96 eV at a charge of +2 and 4.12 eV at +1. By these runs those charges are never stable, and in a larger cell the defect may not keep them.", "The remaining notes are on the crystal's structure and ground state.", "Only estimates put some other structures of this formula higher, so one may still be lower. They rest on stored DFT results in our DFT code's r²SCAN+rVV10, shifted by a fit to the scale of our DFT code's r²SCAN. Only the shift depends on structures that a learned potential relaxed."], "on_the_method": {"known_error": "This sort of defect wasn't checked systematically, but donors' levels deeper than 0.1 eV were 0.4 eV from measured ones on average, and anion vacancies' 0.6 eV; formation energies were 0.5 eV off for Schottky and Frenkel pairs, nearly all in halides, and a like calculation of neutral oxygen vacancies was 0.8 eV off."}}, "run_times": {"this_property": ["Our DFT code, r²SCAN single point (6 atoms, 81 k-points): 4 s on 4 vCPUs (AMD EPYC 9R45).", "Our DFT code, HSE06 single point with band energies (6 atoms, 6×6×6 k-mesh, bands at 2 k-points): 69 s on 16 vCPUs (Intel Xeon).", "Our DFT code, r²SCAN single point with band energies (6 atoms, 192 k-points, bands at 4 k-points): 9 s on 4 vCPUs (Intel Xeon 6975P-C).", "Our DFT code, r²SCAN DFPT Γ-point phonons, permittivity and Born charges with their ground state (6 atoms, 160 k-points, 640-point k-mesh for the density and further k-points of its own for the field's response): 35 s on 16 vCPUs (AMD EPYC).", "pydefect, finite-size charge corrections, 18 runs: 2 to 3 s each on 4 vCPUs, summing to 39 s.", "Its runs, timed or not, include those on the perfect crystal, and any on an element, but not those behind its hull of competing phases."]}}